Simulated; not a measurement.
{"formula": "HfCo4Al8", "space_group": "I4/mmm", "property": "electric field gradients and quadrupole couplings", "method": {"name": "r²SCAN", "program": "dft", "known_error": "In our tests on 74 crystals, 83 quadrupole couplings of various elements lay typically 10% from the measured ones, and within 25% four times in five, though small ones can be far off."}, "notes": ["The gradients are for atoms at rest. Vzz is the tensor's principal value of largest size. A coupling is the size of eQVzz/h, for the isotope's tabulated quadrupole moment Q (Stone, IAEA, INDC(NDS)-0833, 2021). A site's number counts its element's sites in the structure's order.", "Spin–orbit coupling is left out, which can move the gradients at and beside Hf. In our tests it moved some heavy elements' by next to nothing, and Bi's in Bi₂Se₃ by over half.", "The remaining notes are on the crystal's structure and ground state.", "r²SCAN puts the magnetic metals Cr, Fe and Co too low in energy beside many of their compounds, so one that has been made can seem unstable, most of all where that element is among its competing phases."], "caution": "Some of these results are doubtful; see the notes after them.", "structure": {"cell": {"a": 8.356, "c": 5.006}, "sites": [["Hf", "2a", 0, 0, 0], ["Co", "8f", 0.25, 0.25, 0.25], ["Al", "8i", 0.3365, 0, 0], ["Al", "8j", 0.2803, 0.5, 0]], "relaxed_in": "r²SCAN", "starting_structure": "a calculated one from the Alexandria database"}, "values": {"sites": {"Hf": {"Vzz_1e21_V_per_m2": 7.96, "asymmetry": 0.0, "isotope": "177Hf", "quadrupole_coupling_size_MHz": 649, "highest_NQR_line_MHz": 139}, "Co": {"Vzz_1e21_V_per_m2": -2.59, "asymmetry": 0.89, "isotope": "59Co", "quadrupole_coupling_size_MHz": 26.3, "highest_NQR_line_MHz": 5.15}, "Al1": {"Vzz_1e21_V_per_m2": -2.0, "asymmetry": 0.85, "Vzz_axis": "at right angles to c", "isotope": "27Al", "quadrupole_coupling_size_MHz": 7.09, "highest_NQR_line_MHz": 1.92}, "Al2": {"Vzz_1e21_V_per_m2": -2.74, "asymmetry": 0.97, "isotope": "27Al", "quadrupole_coupling_size_MHz": 9.7, "highest_NQR_line_MHz": 2.58}}}, "ground_state": {"method": "r²SCAN", "program": "dft", "energy_above_hull_meV_per_atom": 42, "magnetic_order": "none"}, "notes_on_the_results": {"notes": ["By Löwdin's projections, Al1's p orbital along the axis of Vzz holds 0.84 electrons, and the two across it 0.73 each on average; Al2's p orbital along the axis of Vzz holds 0.86 electrons, and the two across it 0.75 each on average. These counts move charge from anions to cations, so they compare only between sites with like neighbours, and to about 0.03 electron. In our tests an imbalance of under 0.2 electron followed the gradient poorly.", "At Hf and Co, a coarser mesh of k-points may change the gradient by up to a quarter, or by 0.04 × 10²¹ V/m² where it is small.", "Where the asymmetry is near 1, Vzz's sign and axis say little."]}, "run_times": {"this_property": ["r²SCAN single point with electric field gradients (13 atoms, 1,215 k-points): 10 s on 16 vCPUs (AMD EPYC).", "r²SCAN single point with electric field gradients (13 atoms, 500 k-points): 28 s on 4 vCPUs (Intel Xeon).", "r²SCAN single point (13 atoms, 500 k-points): 20 s on 4 vCPUs (AMD EPYC).", "Together these used 5.9 vCPU-minutes."]}}